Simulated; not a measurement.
{"formula": "Sr4Pt2Bi5", "space_group": "P2/m", "property": "orbital make-up of the electronic states", "method": {"name": "r²SCAN+rVV10, with Löwdin's projections of the states", "program": "our DFT code", "known_error": "In our tests on 61 crystals, our DFT code and VASP agreed within 0.05 eV on a centre and 1 point on a share nine times in ten, but another choice of orbitals often changes a share by 10 to 60% of itself, and typically moves a centre by 0.1 eV, or by 0.3 for an early metal's d and 0.7 for a metal's p."}, "notes": ["Our DFT code projects the states on free atoms' orbitals, made orthogonal by Löwdin's method, and our own script averages over energy, so counts and shares are approximate.", "A shell's centre is the mean energy of the middle 80% of its filled states, over all its element's atoms, and its marks are the means around their 10% and 90% points. Its count includes its share of the bonds, so a formally empty shell has one too.", "Energies are from the Fermi level, and states are counted down to −12 eV, or −17 for Bi 6s and Bi 6p. A shell may have gaps between its marks, so its centre is a mean and needn't be a level. Weight in a distant band can pull a mark far out, and the centre too.", "Densities of states are of both spins, and are converged to about 5%, except beside narrow peaks and in dips. Those at the Fermi level are averaged over about 0.1 eV, so beside a steep edge they take in its tail.", "The rest of the states lies in shells that aren't named, such as most elements' outer s, or in no orbital, as between the atoms. Most metals' empty p shells aren't projected on, so their neighbours' counts and shares take in part of that weight.", "The empty d shell of Sr is projected on for the shares, and not for the counts.", "The d shell of Sr is wide enough to take in part of the neighbours' states, so its weight at the Fermi level can be too high.", "These states are calculated without spin–orbit coupling, which would split Bi 6p and Pt 5d."], "structure": {"cell": {"a": 7.839, "b": 4.624, "c": 9.406, "beta": 91.12}, "sites": [["Sr", "2m", 0.2708, 0, 0.5889], ["Sr", "2m", 0.2825, 0, 0.1366], ["Pt", "2n", 0.4152, 0.5, 0.3749], ["Bi", "1b", 0, 0.5, 0], ["Bi", "2n", 0.069, 0.5, 0.3411], ["Bi", "2n", 0.3829, 0.5, 0.8619]], "relaxed_in": "r²SCAN+rVV10", "starting_structure": "a calculated one from the Alexandria database"}, "values": {"filled_shells": {"Pt 5d": {"electrons_per_atom": 9.3, "centre_eV": -2.85, "lower_mark_eV": -4.0, "upper_mark_eV": -1.3}, "Bi 6s": {"electrons_per_atom": 1.8, "centre_eV": -10.87, "lower_mark_eV": -12.0, "upper_mark_eV": -7.0}, "Bi 6p": {"electrons_per_atom": 3.9, "centre_eV": -2.37, "lower_mark_eV": -4.7, "upper_mark_eV": -0.6}}, "states_at_the_fermi_level_per_eV_per_atom": 0.39, "mean_states_per_eV_per_atom_in_ranges_from_the_fermi_level": {"−1.5 to 0 eV": 0.63, "−0.3 to 0 eV": 0.45, "0 to 0.3 eV": 0.35, "0 to 1.5 eV": 0.41}, "shares_at_the_fermi_level_percent": {"Bi 6p": 54, "Sr 4d": 20, "Pt 5d": 14, "Bi 6s": 3, "the rest": 8}, "states_at_the_fermi_level_per_eV_per_atom_of_its_element": {"Sr 4d": 0.22, "Pt 5d": 0.31, "Bi 6s": 0.028, "Bi 6p": 0.47}}, "ground_state": {"method": "r²SCAN+rVV10", "program": "our DFT code", "energy_above_hull_meV_per_atom": 55, "magnetic_order": "none"}, "notes_on_the_results": {"notes": ["Within 1.5 eV of the Fermi level the density of states, per eV and atom and averaged over about 0.1 eV, is highest (0.97) at −1.40 eV. Within 1.5 eV of the Fermi level it is lowest (0.30) at +0.90 eV."]}, "run_times": {"this_property": ["Our DFT code, r²SCAN+rVV10 single point with density of states, 2 runs (11 atoms, 160 k-points, 882-point k-mesh for the density of states): 58 to 61 s each on 16 vCPUs (AMD EPYC).", "Of these, the runs added for the analysis of the shells (methods run: r²SCAN+rVV10) used 15 vCPU-minutes.", "Of these, the runs added for the analysis of the Fermi level (methods run: r²SCAN+rVV10) used 16 vCPU-minutes.", "A calculation may also rest on runs that weren't added for it."]}}